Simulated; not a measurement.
{"formula": "AgAuBr2Cl2", "space_group": "C2/c", "property": "effective masses", "method": {"name": "r²SCAN+rVV10 without spin–orbit coupling or phonons, as the bare bands' conductivity masses, averaged over each edge's carriers at 300 K", "program": "The DFT code and BoltzTraP2 26.3.1", "known_error": "We have no test on the edges of a gap that may lie between d levels, whose masses depend strongly on the functional."}, "notes": ["The layers lie in the bc plane.", "A carrier's mass is the harmonic mean over directions.", "The distance to the next band is the least at one k-point, among the states within 0.1 eV of the edge.", "Spin–orbit coupling on its heavy atoms can change the masses markedly.", "Coordinates of k are in the reciprocal axes of the conventional cell.", "The remaining notes are on the crystal's structure and ground state.", "r²SCAN+rVV10 puts Cu's and Ag's filled d levels too high, so such a compound's gap is typically 1 to 2 eV too narrow, and can close."], "caution": "Some of these results are doubtful; see the notes after them.", "structure": {"cell": {"a": 12.76, "b": 4.107, "c": 13.23, "beta": 116.72}, "sites": [["Ag", "4e", 0, 0.5271, 0.25], ["Au", "4a", 0, 0, 0], ["Br", "8f", 0.1441, 0.3355, 0.1542], ["Cl", "8f", 0.117, 0.0177, 0.9081]], "relaxed_in": "r²SCAN+rVV10", "starting_structure": "a calculated one, made by putting other elements into a structure from the Materials Project or the Crystallography Open Database and relaxing it with the learned potential PET-OMat"}, "values": {"electron_mass_mₑ": 1.0, "electron_masses_by_direction_mₑ": {"at 3° from a": 0.64, "at 3° from the normal to the ab plane": 0.89, "along b": 4.0}, "electron_mass_within_layers_mₑ": 1.4, "electron_density_of_states_mass_mₑ": 1.4, "effective_density_of_conduction_states_at_300_K_per_cm3": 4.2e+19, "conduction_bottom_at": "zone-boundary point k = (1, 0, 0)", "distance_to_the_next_conduction_band_eV": 0.35, "hole_mass_mₑ": 2.9, "hole_masses_by_direction_mₑ": {"at 9° from c": 1.3, "at 9° from the normal to the bc plane": 6.5, "along b": 12}, "hole_mass_within_layers_mₑ": 2.4, "hole_density_of_states_mass_mₑ": 6.9, "effective_density_of_valence_states_at_300_K_per_cm3": 4.6e+20, "valence_top_at": "near k = (0, 0.16, 0)", "distance_to_the_next_valence_band_eV": 0.05}, "ground_state": {"method": "r²SCAN+rVV10", "program": "dft", "energy_above_hull_meV_per_atom": 0, "magnetic_order": "none"}, "notes_on_the_results": {"notes": ["The gap of these bands, 0.76 eV, is well under HSE06's with spin–orbit coupling, 1.66, so their edges may be other states than the real ones, or have other shapes."]}, "run_times": {"this_property": ["r²SCAN+rVV10 single point with band energies, 7 runs (12 atoms, 100 k-points): from 8 s (bands at 1 k-point) to 41 s (bands at 320 k-points) on 16 vCPUs (Intel Xeon), summing to 2.6 min.", "BoltzTraP2, band interpolation and Boltzmann transport (12 atoms, 6 bands, 681 irreducible k-points): 25 s on 4 vCPUs (Intel Xeon).", "Together these used 43 vCPU-minutes."]}}